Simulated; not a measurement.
{"formula": "CdSb2", "space_group": "I4_122", "property": "Mössbauer parameters", "of": {"nucleus": "121Sb"}, "method": {"name": "r²SCAN+rVV10", "program": "dft", "known_error": "In our tests its isomer shifts missed 16 measured ones by 0.5 mm/s on average, and its quadrupole couplings missed 83 measured ones of various elements, three of them Sb's, by 10% in the median."}, "notes": ["The parameters are for atoms at rest. Velocities are for the γ ray of 37.13 keV. The coupling is eQVzz, for the ground level's tabulated quadrupole moment Q of −543 mb (Stone, IAEA, INDC(NDS)-0833, 2021).", "The isomer shift is against InSb, from the density at the nucleus by a straight line that is fitted to the measured shifts of 16 sites. In our tests that line put InSb itself at +0.47 mm/s, and not at zero. How well it ranks similar crystals hasn't been tested.", "Spin–orbit coupling is left out, which can move the gradients at and beside Sb. In our tests it moved some heavy elements' by next to nothing, and Bi's in Bi₂Se₃ by over half.", "Where the asymmetry is near 1, the signs and Vzz's axis say little."], "caution": "The crystal's structure or ground state is in some doubt; see the notes after the results.", "structure": {"cell": {"a": 8.652, "c": 5.04}, "sites": [["Cd", "4a", 0, 0, 0], ["Sb", "8f", 0.4569, 0.25, 0.125]], "relaxed_in": "r²SCAN+rVV10", "starting_structure": "a calculated one from the Alexandria database"}, "values": {"sites": {"Sb": {"isomer_shift_mm_per_s": -1.07, "quadrupole_coupling_mm_per_s": 8.44, "Vzz_1e21_V_per_m2": -19.2, "asymmetry": 0.86, "Vzz_axis": "at 89° to its shortest bond (to Sb)"}}}, "ground_state": {"method": "r²SCAN+rVV10", "program": "dft", "energy_above_hull_meV_per_atom": 20, "magnetic_order": "none"}, "notes_on_the_results": {"notes": ["By Löwdin's projections, Sb's valence shell holds 1.78 s and 3.67 p electrons, of which the p orbital along the axis of Vzz holds 1.51 electrons, and the two across it 1.08 each on average. These counts move charge from anions to cations, so they compare only between sites with like neighbours, and to about 0.03 electron. In our tests such counts followed large changes of a gradient, but not always those of about 10%. In a few test crystals an s electron was worth about −19 mm/s of shift, and a p electron +1.", "The remaining notes are on the crystal's structure and ground state.", "In r²SCAN+rVV10, a gap as narrow as this crystal's is often half the real one, or less."]}, "run_times": {"this_property": ["r²SCAN+rVV10 single point with electric field gradients (6 atoms, 180 k-points): 18 s on 4 vCPUs (AMD EPYC).", "r²SCAN+rVV10 single point (6 atoms, 180 k-points): 20 s on 4 vCPUs (AMD EPYC).", "Together these used 2.5 vCPU-minutes."]}}